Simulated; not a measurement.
{"formula": "Mn2VAl", "space_group": "Fm-3m", "property": "pair of antisites", "of": {"defect": "Al and V on each other's sites", "charge": 0}, "method": {"name": "r²SCAN supercell, relaxed in a fixed cell", "program": "dft", "known_error": "It wasn't checked against measurement; in our tests larger cells changed it by up to 0.52 eV, and may change it by more where the two atoms aren't neighbours or leave their sites."}, "notes": ["Two nearby atoms of unlike elements, from among Al, Mn and V, were exchanged in a ferrimagnetic supercell of 64 atoms that repeats every 10.5 Å, and all atoms were relaxed in the fixed cell.", "The remaining notes are on the crystal's structure and ground state.", "r²SCAN can give a metal moments that are too large, or that the real one lacks, and can choose the wrong order.", "r²SCAN's large moments on Mn made several metals' volumes over 5% too large in our tests."], "structure": {"cell": {"a": 6.055}, "sites": [["Mn", "8c", 0.25, 0.25, 0.25], ["V", "4a", 0, 0, 0], ["Al", "4b", 0.5, 0.5, 0.5]], "relaxed_in": "r²SCAN", "starting_structure": "a calculated one from the Materials Project"}, "values": {"energy_to_exchange_two_nearby_atoms_eV": 0.29}, "ground_state": {"method": "r²SCAN", "program": "dft", "energy_above_hull_meV_per_atom": 0, "magnetic_order": "ferrimagnetic"}, "notes_on_the_results": {"notes": ["The cheapest pair is Al–V (3.03 Å), whose exchange takes 0.29 eV.", "The mean distance to the atoms that were nearest to each site goes from 2.62 to 2.58 Å with V on Al's site (8 Mn) and from 2.62 to 2.64 Å with Al on V's site (8 Mn).", "The exchanged atoms' moments: V −2.0 μB, against −2.0 on its own site. Each is counted in a sphere whose size follows the atom's shortest bond, so part of a change can come from that. It changes the crystal's net moment by −0.37 μB.", "A learned potential (PET-OMat) gave DFT its first guesses, and found no other low minimum by pushing the atoms around this pair, leaving aside any in which it goes back. Also relaxed: Mn–V (2.62 Å), 0.46 eV higher. That comparison is only on the relaxation's coarser k-points. A further pair was relaxed only with that potential, which puts Al–Mn (2.62 Å) higher, though it can misrank them."]}, "run_times": {"this_property": ["The learned potential PET-OMat, relaxations of a supercell with an antisite pair (64 atoms, 3 defect positions): 21 s on 16 vCPUs (Intel Xeon).", "r²SCAN relaxation in a fixed cell, 4 runs (64 atoms, 3×3×3 k-mesh, spin-polarised): from 61 s (4 steps) to 2.1 min (5 steps) on 16 vCPUs (AMD EPYC), summing to 5.7 min.", "r²SCAN single point, 5 runs (64 atoms, spin-polarised): from 41 s (3×3×3 k-mesh) to 3.0 min (6×6×6 k-mesh) on 16 vCPUs (AMD EPYC), summing to 6.5 min.", "r²SCAN single point, 2 runs (4 atoms, spin-polarised): 5 s (432 k-points) and 11 s (3,456 k-points) on 4 vCPUs (AMD EPYC).", "Together these used 3.4 vCPU-hours.", "Its runs, timed or not, include those on the perfect crystal."]}}